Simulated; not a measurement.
{"formula": "Ni2Pt6Zn", "space_group": "P4_2/mnm", "property": "plasma frequency and Fermi velocity", "method": {"name": "r²SCAN", "program": "The DFT code and BoltzTraP2 26.3.1", "known_error": "In our tests on 28 metals, its plasma frequencies missed the measured ones by 13% in the median and were mostly too high, most of all in the magnets Fe and FeSn, at 1.7 and 2.6 times the measured."}, "notes": ["BoltzTraP2 interpolated the bands from 3666 irreducible k-points. The sums over the Fermi surface are at 300 K, without spin–orbit coupling. The plasma frequency is Drude's, unscreened. All electrons are taken to have one mean free path λ, which isn't calculated. Correlations that make electrons heavier are left out.", "These are the figures of the magnetic order that is given, and can change much with that order.", "The remaining notes are on the crystal's structure and ground state.", "r²SCAN can give a metal moments that are too large, or that the real one lacks, and can choose the wrong order."], "values": {"plasma_frequency_eV": 4.28, "rms_fermi_velocity_1e5_m_per_s": 3.81, "resistivity_times_mean_free_path_1e-16_ohm_m2": 11.2, "lowest_plasma_frequency_eV": 4.17, "highest_plasma_frequency_eV": 4.49, "resistivity_times_mean_free_path_along_best_axis_1e-16_ohm_m2": 10.0, "resistivity_times_mean_free_path_along_worst_axis_1e-16_ohm_m2": 11.8, "spin_polarisation_of_current_percent": -13}, "structure": {"cell": {"a": 8.095, "c": 3.876}, "sites": [["Ni", "4f", 0.3266, 0.3266, 0], ["Pt", "4g", 0.3456, 0.6544, 0], ["Pt", "8i", 0.0045, 0.6741, 0], ["Zn", "2a", 0, 0, 0]], "relaxed_in": "r²SCAN", "starting_structure": "a calculated one from the Alexandria database"}, "ground_state": {"method": "r²SCAN", "program": "dft", "energy_above_hull_meV_per_atom": 22, "magnetic_order": "ferromagnetic"}, "notes_on_the_results": {"notes": ["The plasma frequency is 4.17 eV in the ab plane and 4.49 along c, with a root mean square of 4.28.", "The resistivity times λ is 11.8 × 10⁻¹⁶ Ω m² in the ab plane and 10.0 along c, with a harmonic mean of 11.2.", "The mean plasma frequency is 2.82 eV for the majority spin and 3.22 eV for the minority spin, which add in squares. In these sums the two spins have 0.22 and 0.47 states per eV and atom, with root-mean-square velocities of 4.46 and 3.46 × 10⁵ m/s. With one relaxation time, the current's spin polarisation is 13%, in favour of the minority spin."]}, "run_times": {"this_property": ["r²SCAN single point with band energies, 33 runs (18 atoms, 324 k-points, spin-polarised): from 48 s (bands at 280 k-points) to 3.1 min (bands at 160 k-points) on 16 vCPUs, summing to 61 min.", "BoltzTraP2, band interpolation and Boltzmann transport, 5 runs (18 atoms): from 6 s (32 bands, 42 irreducible k-points) to 26 s (32 bands, 1,377 irreducible k-points) on 4 vCPUs (Intel Xeon), summing to 61 s.", "BoltzTraP2, band interpolation and Boltzmann transport (18 atoms, 32 bands, 3,666 irreducible k-points): 97 s on 32 vCPUs (AMD EPYC).", "Together these used 17 vCPU-hours."]}}